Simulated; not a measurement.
{"formula": "Eu2GeSe4", "space_group": "P2_1/m", "property": "relaxed structure and formation energy", "method": {"name": "r²SCAN+rVV10", "program": "dft"}, "notes": ["A learned potential took the relaxation's first steps, and DFT finished it. No distortion of lower symmetry was looked for, except any that an order of spins or orbitals brings, so the crystal may be unstable against one.", "The hull is built from a list of measured and predicted phases of these elements, in the same method. Most of those were relaxed by a learned potential and then loosely by DFT, which in a few left the potential's cell as it was.", "A label such as Eu1 counts that element's sites, in the structure's order.", "A real form can lie above another if it is made at high pressure or temperature. DFT can also misrank two forms, as r²SCAN puts rutile above anatase, and hcp Co above bcc.", "r²SCAN can make the volume of a compound of divalent Eu 5% too small.", "r²SCAN+rVV10 can choose the wrong magnetic order, or give one to a crystal that really has none."], "caution": "Some of these results are doubtful; see the notes after them.", "structure": {"cell": {"a": 6.919, "b": 6.901, "c": 8.288, "beta": 107.63}, "sites": [["Eu", "2e", 0.2335, 0.25, 0.0602], ["Eu", "2e", 0.2479, 0.25, 0.5605], ["Ge", "2e", 0.7678, 0.25, 0.1937], ["Se", "2e", 0.5845, 0.25, 0.3921], ["Se", "2e", 0.5859, 0.25, 0.9029], ["Se", "4f", -0.0001, 0.5088, 0.2538]], "relaxed_in": "r²SCAN+rVV10", "before_relaxation": {"source": "a calculated one from the Materials Project", "space_group": "P2_1/m", "cell": {"a": 7.009, "b": 7.024, "c": 8.432, "beta": 107.81}, "sites": [["Eu", "2e", 0.2284, 0.25, 0.0563], ["Eu", "2e", 0.2518, 0.25, 0.5633], ["Ge", "2e", 0.7693, 0.25, 0.1967], ["Se", "2e", 0.5753, 0.25, 0.3855], ["Se", "2e", 0.5863, 0.25, 0.9072], ["Se", "4f", 0.0015, 0.5087, 0.2577]]}}, "values": {"formation_energy_eV_per_atom": -1.453, "energy_above_hull_meV_per_atom": 34, "cohesive_energy_eV_per_atom": 4.26, "band_gap_eV": 0.11, "gap_is_direct": false, "least_direct_gap_eV": 0.15, "density_g_per_cm3": 6.1, "volume_Å3_per_atom": 26.94, "magnetic_order": "ferromagnetic", "kind_of_order_is_decided_in_this_method": false, "net_moment_μB_per_formula_unit": 14.0, "dimensions_of_bonding": 3, "is_polar": false, "nearest_neighbours_Å": {"Ge–Se": 2.35, "Eu–Se": 3.06}, "neighbours": {"Eu1": "8 Se (6 at 3.07 to 3.15 and 2 at 3.65 Å) and 1 Ge at 3.52 Å [1 more Se at 4.27 Å]", "Eu2": "8 Se (6 at 3.06 to 3.15 and 2 at 3.62 Å)", "Ge": "4 Se (2 at 2.35 and 2 at 2.36 Å) [GeSe₄ tetrahedron, angles 99 to 119°]", "Se1": "1 Ge at 2.36 Å and 4 Eu (1 at 3.06, 1 at 3.07 and 2 at 3.62 Å)", "Se2": "1 Ge at 2.36 Å and 4 Eu (1 at 3.08, 1 at 3.09 and 2 at 3.65 Å)", "Se3": "1 Ge at 2.35 Å and 4 Eu (1 at 3.10, 1 at 3.11 and 2 at 3.15 Å)"}, "lowest_mixture_of_other_formulas": [{"formula": "Eu2Ge2Se5", "space_group": "P2_1/c", "share_of_atoms": 0.514, "formation_energy_eV_per_atom": -1.22, "structure_is_from": "the Materials Project"}, {"formula": "Eu3Se4", "space_group": "I-43d", "share_of_atoms": 0.4, "formation_energy_eV_per_atom": -2.085, "structure_is_by_analogy": true}, {"formula": "GeSe2", "space_group": "I-42d", "share_of_atoms": 0.086, "formation_energy_eV_per_atom": -0.301, "structure_is_from": "the Materials Project"}], "energy_above_that_mixture_meV_per_atom": 34}, "measured": ["Measured: density 5.77 g/cm³ (β, monoclinic, 673 K, calculated from X-ray cell).", "Measured: density 5.77 g/cm³ (β, monoclinic, powder, 673 K, calculated from X-ray cell).", "Measured on Eu2GeSe4 (P21): volume 28.02 Å³/atom (diffraction)."], "notes_on_the_results": {"notes": ["Through its 8 Se, Eu1 shares faces with 2 Eu, edges with 6 Eu and 4 Ge, and corners with 6 Eu. Through its 8 Se, Eu2 shares faces with 2 Eu, edges with 6 Eu and 3 Ge, and corners with 6 Eu and 2 Ge. Through its 4 Se, Ge shares edges with 7 Eu, and corners with 2 Eu.", "The formation energy is relative to distorted bcc Eu (antiferromagnetic in r²SCAN+rVV10), diamond Ge and trigonal Se.", "Another structure of this formula, one built by analogy with a form of Sr₂GeSe₄, in space group Ama2, lies 21 meV per atom below the crystal. That structure has a formation energy of −1.474 eV per atom and 27.4 Å³ per atom, and is listed with 14 atoms in its primitive cell. On its own mesh of k-points, that structure's gap is zero in r²SCAN+rVV10 (a full calculation may find another magnetic order, and a gap that differs by about 1 eV).", "The relaxed crystal is itself among the listed phases, one from the Materials Project, and the Materials Project or the COD lists a sample in its space group.", "The magnetic order is undecided, since the lowest states are too close to rank with confidence.", "The band gap is indirect, from Γ to the zone-boundary point k = (0.5, 0, 0). Both edges of the gap belong to the majority spin. The least direct gap within one spin lies at the zone-boundary point k = (0.5, 0, 0). r²SCAN puts europium's filled 4f states too high, so the real gap may be much wider than r²SCAN's. Here k is in the reciprocal axes of the conventional cell."], "on_the_method": {"known_error": "On compounds with a large volume per atom in our tests, it missed measured formation enthalpies by 0.06 eV per atom and volumes by 1.7% on average. Its competing phases and elements may have used any of our builds. Put on one zero, their energies agreed within 0.13 meV per atom in nine of ten, but about one magnetic run in fifty ended in another state."}}, "run_times": {"relaxation_and_ground_state": ["The learned potential PET-OMat, first guess at the structure, which DFT may not use (14 atoms): 9 s on 4 vCPUs (AMD EPYC).", "r²SCAN+rVV10 single point, 7 runs (14 atoms, spin-polarised): from 22 s to 36 s (both of those: 30 k-points, light settings) on 4 vCPUs (AMD EPYC), summing to 3.5 min.", "r²SCAN+rVV10 single point, 28 runs (spin-polarised): from 7 s (14 atoms, 36 k-points, light settings) to 45 s (28 atoms, 48 k-points) on 16 vCPUs (AMD EPYC), summing to 7.1 min.", "r²SCAN+rVV10 relaxation (14 atoms, 96 k-points, spin-polarised, 6 steps): 57 s on 16 vCPUs (AMD EPYC).", "r²SCAN+rVV10 single point with band energies, 3 runs (14 atoms, 96 k-points, spin-polarised): from 23 s (bands at 15 k-points) to 47 s (bands at 129 k-points) on 16 vCPUs (AMD EPYC), summing to 98 s.", "Together these used 2.8 vCPU-hours."]}}